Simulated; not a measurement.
{"formula": "Zn2(AsO4)(OH)", "space_group": "P-1", "property": "vacancy", "of": {"defect": "Zn vacancy", "site": ["Zn", "2i", 0.3929, 0.7499, 0.9996], "charge": 0}, "method": {"name": "r²SCAN supercell, relaxed in a fixed cell", "program": "dft", "known_error": "In 25 pure metals the vacancy's energy was 0.3 eV from the measured one on average and up to 1.1 eV off, and five vacancies other than O's in compounds with a gap were 0.2 to 1.1 eV too low; no alloy or metallic compound was checked, and of magnetic compounds only two oxides, whose O vacancies were 0.3 and 0.9 eV too high."}, "notes": ["It is in a supercell of 108 atoms that repeats every 10.4 Å.", "In the compound the chemical potential of Zn is at most its element's, and wherever it is lower, the vacancy costs less by as much.", "Only the neutral defect was calculated, though in a crystal with a gap a charged one may cost less.", "An element's sites are numbered in the order in which the structure lists them.", "The remaining notes are on the crystal's structure and ground state.", "The gap in r²SCAN is typically 20 to 30% too narrow, by our tests."], "values": {"formation_energy_with_its_atom_put_in_its_element_eV": 6.38, "element_as": "hcp Zn (space group P6_3/mmc)", "change_of_net_moment_muB": 0.0}, "structure": {"cell": {"a": 5.623, "b": 5.815, "c": 6.728, "alpha": 76.57, "beta": 75.97, "gamma": 87.93}, "sites": [["Zn", "2i", 0.0217, 0.2339, 0.3127], ["Zn", "2i", 0.3929, 0.7499, 0.9996], ["H", "2i", 0.4261, 0.4046, 0.3121], ["As", "2i", 0.1687, 0.2539, 0.7748], ["O", "2i", 0.045, 0.7523, 0.996], ["O", "2i", 0.0553, 0.1115, 0.6242], ["O", "2i", 0.2384, 0.5349, 0.6414], ["O", "2i", 0.3526, 0.3906, 0.1983], ["O", "2i", 0.4231, 0.1171, 0.8332]], "relaxed_in": "r²SCAN", "starting_structure": "a measured one from the Crystallography Open Database"}, "ground_state": {"method": "r²SCAN", "program": "dft", "energy_above_hull_meV_per_atom": 0, "magnetic_order": "none"}, "notes_on_the_results": {"notes": ["Of the sites that DFT relaxed, the cheapest is Zn2. With no atom moved, it would take 7.85 eV in a run without spin, and perhaps far less with spin.", "Relaxing moves the nearest atoms: 5 O by between 0.73 Å inwards and 0.15 Å outwards. That counts only the distance from the site, and the whole move is up to 1.21 Å. The distances that shorten by 0.4 Å or more, to under 3.6 Å, are 1 O–O from 2.97 to 1.46 Å, 1 As–O from 3.52 to 2.57 Å, 1 O–Zn from 3.33 to 2.92 Å, 1 H–O from 2.81 to 1.62 Å, 1 H–O from 3.62 to 1.94 Å, 1 As–H from 3.92 to 3.03 Å and 10 more, which may include new bonds. One further H atom moves by 1.7 Å.", "The crystal's gap in r²SCAN is 3.15 eV, and the vacancy leaves no level deep in it, and no free electrons or holes. Its filled levels lie up to about 0.1 eV above the valence band.", "A learned potential (PET-OMat) gave DFT its first guesses. It also pushed the atoms around this vacancy to look for other minima, and the lowest that it reached in that way led DFT to the same energy as another starting structure. Eight further starting structures for DFT had a new bond between two of the vacancy's anions. One of those gave the lowest form. Also relaxed: Zn2 from a starting structure with bonded anions, 0.12 eV higher (its largest move is H's 2.39 Å and its shortest new contact is H–O at 1.43 Å); Zn2 from its first guess, 0.56 eV higher (its largest move is H's 0.85 Å); Zn2 from a starting structure with bonded anions, 0.89 eV higher (its largest move is O's 1.18 Å, its shortest new contact is O–O at 1.46 Å and its highest filled level lies about 0.4 eV above the valence band); Zn1 from its first guess, 1.00 eV higher; Zn1 from a starting structure with bonded anions, 1.06 eV higher; Zn1 from a starting structure with bonded anions, 1.09 eV higher; Zn1 from a pushed guess, 1.11 eV higher; Zn1 from a starting structure with bonded anions, 1.48 eV higher."]}, "run_times": {"this_property": ["The learned potential PET-OMat, relaxations of a supercell with a vacancy (107 atoms, 2 defect positions): 9.6 min on 16 vCPUs (AMD EPYC).", "r²SCAN relaxation in a fixed cell, 21 runs (8 k-points): from 49 s (108 atoms, 6 steps) to 4.4 min (107 atoms, 13 steps) on 16 vCPUs, summing to 41 min.", "r²SCAN single point, 46 runs: from 12 s (18 atoms, 108 k-points) to 2.1 min (107 atoms, 8 k-points, spin-polarised) on 16 vCPUs (AMD EPYC), summing to 52 min.", "r²SCAN single point (18 atoms, 48 k-points): 12 s on 4 vCPUs (AMD EPYC).", "Together these used 27 vCPU-hours.", "Its runs, timed or not, include those on the perfect crystal, but not any shared ones behind its element's energy."]}}